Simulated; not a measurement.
{"formula": "Mn3Pd2Au3", "space_group": "P-62m", "property": "plasma frequency and Fermi velocity", "method": {"name": "r²SCAN", "program": "The DFT code and BoltzTraP2 26.3.1", "known_error": "In our tests on 28 metals, its plasma frequencies missed the measured ones by 13% in the median and were mostly too high, most of all in the magnets Fe and FeSn, at 1.7 and 2.6 times the measured."}, "notes": ["BoltzTraP2 interpolated the bands from 617 irreducible k-points. The sums over the Fermi surface are at 300 K, without spin–orbit coupling, averaged over magnetic domains. The plasma frequency is Drude's, unscreened. All electrons are taken to have one mean free path λ, which isn't calculated. Correlations that make electrons heavier are left out.", "These are the figures of the magnetic order that is given, and can change much with that order.", "The remaining notes are on the crystal's structure and ground state.", "r²SCAN can give a metal moments that are too large, or that the real one lacks, and can choose the wrong order.", "r²SCAN's large moments on Mn made several metals' volumes over 5% too large in our tests."], "caution": "The crystal's structure or ground state is in some doubt; see the notes after the results.", "values": {"plasma_frequency_eV": 4.16, "rms_fermi_velocity_1e5_m_per_s": 6.28, "resistivity_times_mean_free_path_1e-16_ohm_m2": 19.0, "lowest_plasma_frequency_eV": 3.85, "highest_plasma_frequency_eV": 4.71, "resistivity_times_mean_free_path_along_best_axis_1e-16_ohm_m2": 15.8, "resistivity_times_mean_free_path_along_worst_axis_1e-16_ohm_m2": 21.1}, "structure": {"cell": {"a": 7.243, "c": 2.841}, "sites": [["Mn", "3f", 0.3915, 0, 0], ["Pd", "2d", "1/3", "2/3", 0.5], ["Au", "3g", 0.7633, 0, 0.5]], "relaxed_in": "r²SCAN", "starting_structure": "a calculated one from the Alexandria database"}, "ground_state": {"method": "r²SCAN", "program": "dft", "energy_above_hull_meV_per_atom": 60, "magnetic_order": "antiferromagnetic"}, "notes_on_the_results": {"notes": ["The plasma frequency is 3.85 eV in the ab plane and 4.71 along c, with a root mean square of 4.16. On their own k-mesh, these sums have 0.27 states per eV and atom at the Fermi level.", "The resistivity times λ is 21.1 × 10⁻¹⁶ Ω m² in the ab plane and 15.8 along c, with a harmonic mean of 19.0.", "The remaining notes are on the crystal's structure and ground state.", "In its magnetic order, a distortion strains the crystal by up to 0.6% and shifts atoms by up to 0.05 Å, which is averaged out in the structure that is given."]}, "run_times": {"this_property": ["r²SCAN single point with band energies, 6 runs (16 atoms, 480 k-points, spin-polarised): from 2.1 min to 6.2 min (both of those: bands at 320 k-points) on 16 vCPUs, summing to 24 min.", "BoltzTraP2, band interpolation and Boltzmann transport, 3 runs (16 atoms, 14 bands): from 7 s (238 irreducible k-points) to 8 s (617 irreducible k-points) on 4 vCPUs (AMD EPYC), summing to 23 s.", "Together these used 6.5 vCPU-hours."]}}